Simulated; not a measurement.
{"formula": "Na3Sr(CO3)(PO4)", "space_group": "P2_1", "property": "effective masses", "method": {"name": "r²SCAN without spin–orbit coupling or phonons, as the bare bands' conductivity masses, averaged over each edge's carriers at 300 K", "program": "The DFT code and BoltzTraP2 26.3.1", "known_error": "We have no test on bands as narrow as its holes', whose masses depend strongly on the functional, and whose real carriers often hop as small polarons, while in our tests the electrons' masses of 12 semiconductors were 8% off HSE06's."}, "notes": ["A carrier's mass is the harmonic mean over directions.", "The distance to the next band is the least at one k-point, among the states within 0.1 eV of the edge.", "The remaining notes are on the crystal's structure and ground state.", "The gap in r²SCAN is typically 20 to 30% too narrow, by our tests."], "caution": "The crystal's structure or ground state is in some doubt; see the notes after the results.", "values": {"electron_mass_mₑ": 0.58, "electron_masses_by_direction_mₑ": {"along b": 0.56, "along a": 0.58, "normal to the ab plane": 0.59}, "electron_density_of_states_mass_mₑ": 0.57, "effective_density_of_conduction_states_at_300_K_per_cm3": 1.1e+19, "conduction_bottom_at": "Γ", "distance_to_the_next_conduction_band_eV": 1.11, "hole_mass_mₑ": 5.5, "hole_masses_by_direction_mₑ": {"at 20° from the normal to the bc plane": 3.1, "at 10° from [10−1]": 5.2, "along b": 28}, "hole_density_of_states_mass_mₑ": 8.3, "effective_density_of_valence_states_at_300_K_per_cm3": 6e+20, "valence_top_at": "Γ", "distance_to_the_next_valence_band_eV": 0.0}, "structure": {"cell": {"a": 5.28, "b": 6.864, "c": 9.096, "beta": 91.31}, "sites": [["Na", "2a", 0.0142, 0, 0.337], ["Na", "2a", 0.0223, 0.3264, 0.0261], ["Na", "2a", 0.4892, 0.2724, 0.4688], ["Sr", "2a", 0.4704, 0.5969, 0.1803], ["C", "2a", 0.0227, 0.071, 0.6527], ["P", "2a", 0.4909, 0.5555, 0.8256], ["O", "2a", 0.0259, 0.1135, 0.7923], ["O", "2a", 0.187, 0.5735, 0.421], ["O", "2a", 0.2313, 0.0297, 0.5892], ["O", "2a", 0.357, 0.9438, 0.0544], ["O", "2a", 0.2223, 0.5892, 0.8832], ["O", "2a", 0.4734, 0.4264, 0.6871], ["O", "2a", 0.3677, 0.2452, 0.2134]], "relaxed_in": "r²SCAN", "starting_structure": "a calculated one from the Materials Project"}, "ground_state": {"method": "r²SCAN", "program": "dft", "energy_above_hull_meV_per_atom": 10, "magnetic_order": "none"}, "notes_on_the_results": {"notes": ["The remaining notes are on the crystal's structure and ground state.", "The crystal's relaxation moved far from the starting structure.", "Learned potentials relaxed some other structures of this formula and put them higher, and DFT didn't calculate them, so one may still be lower."]}, "run_times": {"this_property": ["r²SCAN single point with band energies, 5 runs (26 atoms, 36 k-points): from 20 s (bands at 54 k-points) to 49 s (bands at 320 k-points) on 16 vCPUs (AMD EPYC), summing to 2.9 min.", "r²SCAN single point with band energies (26 atoms, 36 k-points, bands at 1 k-point): 32 s on 4 vCPUs (AMD EPYC).", "BoltzTraP2, band interpolation and Boltzmann transport (26 atoms, 8 bands, 364 irreducible k-points): 5 s on 4 vCPUs (AMD EPYC).", "Together these used 49 vCPU-minutes."]}}